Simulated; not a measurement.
{"formula": "TlFe(SO4)2", "space_group": "R-3", "property": "refractive index and optical absorption", "method": {"name": "r²SCAN+U by independent particles, moved to HSE06's gap, without excitons, local fields, phonons or spin–orbit coupling", "program": "dft", "known_error": "We have no test on magnets, and in our tests on 54 other crystals with direct gaps over 1.2 eV, it missed the refractive index measured below the gap by 3% on average."}, "notes": ["In a magnet one shift for all transitions is crude, and those within an ion's own shell, which colour many such crystals, are missing. If p, d or f levels of Tl form a band edge, spin–orbit coupling mixes them, which can brighten a weak or forbidden transition, though not one that parity forbids.", "The onsets share the error of HSE06's gap. In our tests on 44 magnetic insulators of 3d metals, HSE06 missed the measured gap, mostly an edge of absorption, by 0.7 eV on average, and was usually too wide.", "The remaining notes are on the crystal's structure and ground state.", "In our tests on oxides, the gap in r²SCAN with a U missed measured ones by 0.5 eV on average, and was about as often too wide as too narrow.", "r²SCAN+U can choose the wrong magnetic order, or give one to a crystal that really has none."], "caution": "Some of these results are doubtful; see the notes after them.", "values": {"refractive_index_at_long_wavelengths": 1.81, "electronic_permittivity": 3.29, "refractive_index_at_589_nm": 1.87, "birefringence_at_long_wavelengths": 0.002, "birefringence_at_589_nm": 0.004, "abbe_number": 16, "onset_of_direct_absorption_at_1_per_μm_eV": 3.25, "onset_above_band_gap_eV": 0.04, "onset_of_direct_absorption_at_10_per_μm_eV": 3.68, "direct_absorption_at_589_nm_per_μm": 0, "efficiency_of_an_ideal_solar_cell_0.5_μm_thick_by_direct_absorption_percent": 2.5}, "structure": {"cell": {"a": 4.849, "c": 24.737}, "sites": [["Tl", "3a", 0, 0, 0], ["Fe", "3b", 0, 0, 0.5], ["S", "6c", 0, 0, 0.2347], ["O", "6c", 0, 0, 0.2935], ["O", "18f", 0.0287, 0.3972, 0.8811]], "relaxed_in": "r²SCAN+U (U = 2.5 eV on Fe)", "starting_structure": "a calculated one from the Alexandria database"}, "ground_state": {"method": "r²SCAN+U", "program": "dft", "energy_above_hull_meV_per_atom": 0, "magnetic_order": "antiferromagnetic"}, "notes_on_the_results": {"notes": ["Every transition is moved up by 0.82 eV, which makes the least direct gap 3.21 eV, as in HSE06. That is also its band gap.", "The transition across r²SCAN+U's least direct gap is weak: its Kane energy 2|p|²/m is 0.01 eV, as a mean over polarisations (0.01 across c and 0.02 along c). No transition at that point up to 3.0 eV higher has a mean Kane energy of 1 eV.", "The polarisations' onsets lie close together: their spread, from where one reaches 1 per μm to where all do, is 0.04 eV.", "Up to 10 eV, the mean ε₂, smoothed by 0.1 eV, has 6 peaks, of which the lowest in energy and the most prominent are 2.5 at 3.9 eV, 1.4 at 4.8 eV, 3.1 at 7.4 eV and 2.6 at 8.8 eV.", "The order of its spins splits polarisations that the given structure makes alike, so the spread of the onsets is unsure, and the birefringence may owe something to that order."]}, "run_times": {"this_property": ["HSE06 single point with band energies (24 atoms, 30 k-points, bands at 8 k-points, spin-polarised): 2.5 min on 16 vCPUs (Intel Xeon).", "r²SCAN+U single point with independent-particle optics (24 atoms, 128 k-points, 171 bands, k·p interpolation between the k-points, spin-polarised): 2.2 min on 16 vCPUs (Intel Xeon).", "r²SCAN+U single point with independent-particle optics (24 atoms, 128 k-points, 1 k-point for the optics, 45 empty bands, spin-polarised): 52 s on 16 vCPUs (Intel Xeon).", "Together these used 90 vCPU-minutes."]}}